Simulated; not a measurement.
{"formula": "BaNiFeF7", "space_group": "Cc", "property": "effective masses", "method": {"name": "r²SCAN+U without spin–orbit coupling or phonons, as the bare bands' conductivity masses, averaged over each edge's carriers at 300 K", "program": "The DFT code and BoltzTraP2 26.3.1"}, "notes": ["A carrier's mass is the harmonic mean over directions.", "The distance to the next band is the least at one k-point, among the states within 0.1 eV of the edge.", "The moments are held in their order, which a real crystal may have lost at 300 K. Another order, even of nearly the same energy, can halve or double a heavy mass.", "Values are capped at 50 mₑ. A heavier mass is only rough, and the interpolation's noise can make it far too light.", "These masses can depend strongly on the U, and with the same U two codes differed by a quarter in one of our tests. Real carriers in such a crystal may hop as small polarons, which are left out.", "The remaining notes are on the crystal's structure and ground state.", "In our tests on five chlorides and bromides, the gap in r²SCAN with a U was up to 1.5 eV too narrow. We have tested no fluoride, whose gap may be several eV too narrow.", "r²SCAN+U can choose the wrong magnetic order, or give one to a crystal that really has none."], "caution": "Some of these results are doubtful; see the notes after them.", "structure": {"cell": {"a": 10.822, "b": 9.839, "c": 5.569, "beta": 117.77}, "sites": [["Ba", "4a", 0, 0.1808, 0], ["Ni", "4a", 0.1925, 0.3968, 0.6271], ["Fe", "4a", 0.3164, 0.1139, 0.8651], ["F", "4a", 0.0018, 0.3085, 0.507], ["F", "4a", 0.1271, 0.4415, 0.2412], ["F", "4a", 0.139, 0.0415, 0.7683], ["F", "4a", 0.2581, 0.2796, 0.9809], ["F", "4a", 0.2576, 0.2119, 0.5267], ["F", "4a", 0.3745, 0.0461, 0.2374], ["F", "4a", 0.3807, 0.4586, 0.7348]], "relaxed_in": "r²SCAN+U (U = 2.4 eV on Ni and 2.5 eV on Fe)", "starting_structure": "a calculated one from the Open Quantum Materials Database"}, "values": {"electron_mass_mₑ": "over 50", "electron_masses_by_direction_mₑ": {"at 12° from the normal to the ab plane": "over 50", "at 12° from a": "over 50", "along b": "over 50"}, "electron_density_of_states_mass_mₑ": 36, "effective_density_of_conduction_states_at_300_K_per_cm3": 5.5e+21, "distance_to_the_next_conduction_band_of_its_spin_eV": 0.0, "hole_mass_mₑ": "over 50", "hole_masses_by_direction_mₑ": {"at 4° from c": "over 50", "at 4° from the normal to the bc plane": "over 50", "along b": "over 50"}, "hole_density_of_states_mass_mₑ": 28, "effective_density_of_valence_states_at_300_K_per_cm3": 3.6e+21, "distance_to_the_next_valence_band_of_its_spin_eV": 0.0}, "ground_state": {"method": "r²SCAN+U", "program": "dft", "energy_above_hull_meV_per_atom": 12, "magnetic_order": "antiferromagnetic"}, "notes_on_the_results": {"notes": ["Electrons: 720 mₑ at 12° from the normal to the ab plane, 1700 at 12° from a and 26000 along b, with a harmonic mean of 1500. Their density-of-states mass, with all bands and valleys, is 36.4 mₑ. At the edge's own wavevector, the next band of its spin lies 0.01 eV higher. Among the states within 0.1 eV of the edge, that vertical distance falls to zero.", "Holes: 66 mₑ at 4° from c, 110 at 4° from the normal to the bc plane and 320 along b, with a harmonic mean of 110. Their density-of-states mass, with all bands and valleys, is 27.6 mₑ. At the edge's own wavevector, the next band of its spin lies 0.02 eV lower. Among the states within 0.1 eV of the edge, that vertical distance falls to zero.", "The magnetic cell is twice as large as the crystal's primitive cell. That folds the bands, so the next band can be the same one, brought from another wavevector.", "A check of the slopes at some points suggests that the interpolation makes the electrons about 10% too heavy."], "on_the_method": {"known_error": "We have no test on magnets or on bands as narrow as its electrons' and holes', whose masses depend strongly on the functional and the U, and whose real carriers often hop as small polarons."}}, "run_times": {"this_property": ["r²SCAN+U single point with band energies, 6 runs (40 atoms, 84 k-points, spin-polarised): from 1.9 min (bands at 28 k-points) to 9.1 min (bands at 160 k-points) on 16 vCPUs (AMD EPYC), summing to 30 min.", "BoltzTraP2, band interpolation and Boltzmann transport (40 atoms, 28 bands, 38 irreducible k-points): 8 s on 4 vCPUs (AMD EPYC).", "Together these used 8.0 vCPU-hours."]}}